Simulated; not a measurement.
{"formula": "La4Zn3Si5", "space_group": "P-6m2", "property": "orbital make-up of the electronic states", "method": {"name": "r²SCAN, with Löwdin's projections of the states", "program": "our DFT code", "known_error": "In our tests on 61 crystals, our DFT code and VASP agreed within 0.05 eV on a centre and 1 point on a share nine times in ten, but another choice of orbitals often changes a share by 10 to 60% of itself, and typically moves a centre by 0.1 eV, or by 0.3 for an early metal's d and 0.7 for a metal's p."}, "notes": ["Our DFT code projects the states on free atoms' orbitals, made orthogonal by Löwdin's method, and our own script averages over energy, so counts and shares are approximate.", "A shell's centre is the mean energy of the middle 80% of its filled states, over all its element's atoms, and its marks are the means around their 10% and 90% points. Its count includes its share of the bonds, so a formally empty shell has one too.", "In our tests against measurement (in arXiv:1505.05245 and arXiv:2007.11150), r²SCAN put the d states of Zn and Cd 1.6 to 3.2 eV too high.", "Energies are from the Fermi level, and states are counted down to −12 eV, or −17 for La 5d, Zn 3d and Si 3p. A shell may have gaps between its marks, so its centre is a mean and needn't be a level. Weight in a distant band can pull a mark far out, and the centre too.", "Densities of states are of both spins, and are converged to about 5%, except beside narrow peaks and in dips. Those at the Fermi level are averaged over about 0.1 eV, so beside a steep edge they take in its tail.", "The rest of the states lies in shells that aren't named, such as most elements' outer s, or in no orbital, as between the atoms. Most metals' empty p shells aren't projected on, so their neighbours' counts and shares take in part of that weight.", "The d shell of La is wide enough to take in part of the neighbours' states, so its weight in the filled states and at the Fermi level can be too high.", "The f shell of La is empty in the free atom, so its count is mixed in from other states, and its weight in the filled states and at the Fermi level depends much on the projection."], "values": {"filled_shells": {"La 5d": {"electrons_per_atom": 2.4, "centre_eV": -2.09, "lower_mark_eV": -7.2, "upper_mark_eV": -0.2}, "La 4f": {"electrons_per_atom": 0.1, "centre_eV": -1.73, "lower_mark_eV": -5.7, "upper_mark_eV": -0.2}, "Zn 3d": {"electrons_per_atom": 9.9, "centre_eV": -7.49, "lower_mark_eV": -7.9, "upper_mark_eV": -7.1}, "Si 3p": {"electrons_per_atom": 3.2, "centre_eV": -2.68, "lower_mark_eV": -6.4, "upper_mark_eV": -1.0}}, "states_at_the_fermi_level_per_eV_per_atom": 0.5, "mean_states_per_eV_per_atom_in_ranges_from_the_fermi_level": {"−1.5 to 0 eV": 0.6, "−0.3 to 0 eV": 0.5, "0 to 0.3 eV": 0.4, "0 to 1.5 eV": 0.42}, "shares_at_the_fermi_level_percent": {"La 5d": 68, "Si 3p": 12, "La 4f": 5, "Zn 3d": 1, "the rest": 14}, "states_at_the_fermi_level_per_eV_per_atom_of_its_element": {"La 5d": 1.02, "La 4f": 0.077, "Zn 3d": 0.014, "Si 3p": 0.15}}, "structure": {"cell": {"a": 4.189, "c": 17.567}, "sites": [["La", "2g", 0, 0, 0.1265], ["La", "2g", 0, 0, 0.3797], ["Zn", "1c", "1/3", "2/3", 0], ["Zn", "2i", "2/3", "1/3", 0.2511], ["Si", "1d", "1/3", "2/3", 0.5], ["Si", "1e", "2/3", "1/3", 0], ["Si", "1f", "2/3", "1/3", 0.5], ["Si", "2h", "1/3", "2/3", 0.2504]], "relaxed_in": "r²SCAN", "starting_structure": "a calculated one, made by putting other elements into a structure from the Materials Project or the Crystallography Open Database and relaxing it with the learned potential PET-OMat"}, "ground_state": {"method": "r²SCAN", "program": "our DFT code", "energy_above_hull_meV_per_atom": 19, "magnetic_order": "none"}, "notes_on_the_results": {"notes": ["Within 1.5 eV of the Fermi level the density of states, per eV and atom and averaged over about 0.1 eV, is highest (0.97) at −1.35 eV. It stays above half of that from −2.48 to −0.88 eV, which reaches beyond those 1.5 eV. Within 1.5 eV of the Fermi level it is lowest (0.11) at +0.55 eV."]}, "run_times": {"this_property": ["Our DFT code, r²SCAN single point with density of states (12 atoms, 300 k-points, 1,296-point k-mesh for the density of states): 37 s on 16 vCPUs (AMD EPYC)."]}}